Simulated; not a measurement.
{"formula": "Cu2AlSeS2", "space_group": "Cc", "property": "plasma frequency and Fermi velocity", "method": {"name": "r²SCAN", "program": "The DFT code and BoltzTraP2 26.3.1", "known_error": "In our tests on 28 metals, its plasma frequencies missed the measured ones by 13% in the median and were mostly too high, most of all in the magnets Fe and FeSn, at 1.7 and 2.6 times the measured."}, "notes": ["BoltzTraP2 interpolated the bands from 282 irreducible k-points. The sums over the Fermi surface are at 300 K, without spin–orbit coupling. The plasma frequency is Drude's, unscreened. All electrons are taken to have one mean free path λ, which isn't calculated. Correlations that make electrons heavier are left out."], "structure": {"cell": {"a": 6.574, "b": 11.322, "c": 6.531, "beta": 109.45}, "sites": [["Cu", "4a", 0, 0.0823, 0], ["Cu", "4a", 0.0384, 0.2405, 0.504], ["Al", "4a", 0.0403, 0.4087, 0.025], ["Se", "4a", 0.3984, 0.0852, 0.1345], ["S", "4a", 0.4035, 0.2519, 0.6369], ["S", "4a", 0.4025, 0.4157, 0.1349]], "relaxed_in": "r²SCAN", "starting_structure": "a calculated one from the Open Quantum Materials Database"}, "values": {"plasma_frequency_eV": 2.5, "rms_fermi_velocity_1e5_m_per_s": 2.9, "resistivity_times_mean_free_path_1e-16_ohm_m2": 24.4, "lowest_plasma_frequency_eV": 2.17, "highest_plasma_frequency_eV": 2.94, "resistivity_times_mean_free_path_along_best_axis_1e-16_ohm_m2": 17.6, "resistivity_times_mean_free_path_along_worst_axis_1e-16_ohm_m2": 32.8}, "ground_state": {"method": "r²SCAN", "program": "dft", "energy_above_hull_meV_per_atom": 34, "magnetic_order": "none"}, "notes_on_the_results": {"notes": ["The plasma frequency is 2.94 eV along c, 2.31 normal to the bc plane and 2.17 along b, with a root mean square of 2.50. On their own k-mesh, these sums have 0.54 states per eV and atom at the Fermi level.", "The resistivity times λ is 17.6 × 10⁻¹⁶ Ω m² along c, 28.1 normal to the bc plane and 32.8 along b, with a harmonic mean of 24.4."]}, "run_times": {"this_property": ["r²SCAN single point with band energies, 3 runs (12 atoms, 6×6×6 k-mesh): from 18 s (bands at 94 k-points) to 41 s (bands at 320 k-points) on 16 vCPUs (AMD EPYC), summing to 92 s.", "BoltzTraP2, band interpolation and Boltzmann transport, 2 runs (12 atoms, 5 bands): 2 s (94 irreducible k-points) and 3 s (282 irreducible k-points) on 4 vCPUs (Intel Xeon).", "Together these used 25 vCPU-minutes."]}}